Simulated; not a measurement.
{"formula": "Ag2NiTi2S6", "space_group": "P-31m", "property": "effective masses", "method": {"name": "r²SCAN without spin–orbit coupling or phonons, as the bare bands' conductivity masses, averaged over each edge's carriers at 300 K", "program": "The DFT code and BoltzTraP2 26.3.1", "known_error": "We have no test on magnets, whose masses depend strongly on the functional."}, "notes": ["A carrier's mass is the harmonic mean over directions.", "The distance to the next band is the least at one k-point, among the states within 0.1 eV of the edge.", "The moments are held in their order, which a real crystal may have lost at 300 K. Another order, even of nearly the same energy, can halve or double a heavy mass.", "The remaining notes are on the crystal's structure and ground state.", "r²SCAN's large moments can open a gap in a chalcogenide or pnictide of Fe, Co or Ni that is really a metal, as FeSe is, though a real gap may also be over twice as wide.", "r²SCAN can choose the wrong magnetic order, or give one to a crystal that really has none."], "caution": "Some of these results are doubtful; see the notes after them.", "structure": {"cell": {"a": 6.045, "c": 6.404}, "sites": [["Ag", "2c", "1/3", "2/3", 0], ["Ni", "1b", 0, 0, 0.5], ["Ti", "2d", "1/3", "2/3", 0.5], ["S", "6k", 0.329, 0, 0.2867]], "relaxed_in": "r²SCAN", "starting_structure": "a calculated one from the Alexandria database"}, "values": {"electron_mass_mₑ": 1.9, "electron_masses_by_direction_mₑ": {"in the ab plane": 1.7, "along c": 2.2}, "electron_density_of_states_mass_mₑ": 5.0, "effective_density_of_conduction_states_at_300_K_per_cm3": 2.8e+20, "distance_to_the_next_conduction_band_of_its_spin_eV": 0.01, "hole_mass_mₑ": 1.8, "hole_masses_by_direction_mₑ": {"in the ab plane": 1.4, "along c": 5.1}, "hole_density_of_states_mass_mₑ": 4.7, "effective_density_of_valence_states_at_300_K_per_cm3": 2.6e+20, "distance_to_the_next_valence_band_of_its_spin_eV": 0.0}, "ground_state": {"method": "r²SCAN", "program": "dft", "energy_above_hull_meV_per_atom": 36, "magnetic_order": "antiferromagnetic"}, "notes_on_the_results": {"notes": ["The gap of these bands, 0.67 eV, is well under HSE06's, 1.17, but HSE06 can overstate the gaps of such compounds, so either may be the nearer.", "The magnetic cell is twice as large as the crystal's primitive cell. That folds the bands, so the next band can be the same one, brought from another wavevector."]}, "run_times": {"this_property": ["r²SCAN single point with band energies, 7 runs (22 atoms, 108 k-points, spin-polarised): from 12 s (bands at 1 k-point) to 2.2 min (bands at 320 k-points) on 16 vCPUs (AMD EPYC), summing to 6.5 min.", "BoltzTraP2, band interpolation and Boltzmann transport (22 atoms, 26 bands, 447 irreducible k-points): 41 s on 4 vCPUs (AMD EPYC).", "Together these used 1.8 vCPU-hours."]}}